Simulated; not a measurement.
{"step": "NbBr5* → NbBr4* + Br*", "covered_by": "Nb*, 26 in the cell, or 16.9 a nm²", "face": "NbSi₂(10-12)", "about": "Part of a network of reactions for the thermal atomic layer deposition of NbSi2 on itself. The slab was cut from the crystal at rev-vdW-DF2's lattice (a = 4.810, c = 6.607 Å), and is 7.6 Å thick, with its lowest 52% of atoms held and Si outermost. In rev-vdW-DF2 it had the lowest surface energy, by only 1 to 3%, of 24 endings of 6 low-index faces that aren't polar, each in its smallest cell, at chemical potentials midway between those of the film's equilibria with its two neighbouring solids. In rev-vdW-DF2's tests of this slab with Cl, CO and an adatom, a finer k-mesh than the energies' moved an energy of adsorption by up to 0.006 eV (0.5%), a wider cell (where the site was the same) by 0.01 eV (1.0%), and more held layers by 0.03 eV (2.5%), where the percentages are of those energies' mean size.", "method": "Plane-wave PAW DFT in our DFT code. rev-vdW-DF2 made the structures and vibrations, from starts that learned potentials proposed, and r²SCAN+rVV10, optB88-vdW and RPBE are single points on those structures. optB88-vdW is close kin to rev-vdW-DF2, so their agreement shows little. RPBE has no dispersion, so it binds large fragments too weakly, to the slab and to each other. A star marks what is adsorbed. Energies are electronic, with no zero-point energy unless they say so. PET-MAD ran with D3 dispersion. The slab is Nb27Si60, with its lowest 45 atoms held, in a cell of 1.53 nm² by 27.5 Å, with a dipole correction. Its k-mesh is 2×2 shifted for structures and 3×3 shifted for energies, which are extrapolated from a Gaussian smearing of 0.2 eV. Each energy had a search for lower electronic states. rev-vdW-DF2's also tested for a magnet, and the other methods have spin only where it found one. In a bond or a structure the slab's atoms are marked (s) and the layer's (l), and z is from the slab's highest atom under the layer alone. Atoms count as bonded within 1.22 times the sum of their covalent radii plus 0.1 Å, and hollows of different stacking aren't told apart. Wavenumbers are with the slab held still, so by the reduced mass the stretch of a bond to one of its atoms is too low, by up to about half where that atom is much the lighter. The layer is held still too, so the stretch of a heavy atom's bond to one of its light atoms can be several times too low. The layer serves as the surface. Its atoms stay near their places in the lowest arrangement found in which all touch the slab, and none of the slab's moves by over about 1.8 Å. Each energy is taken against that layer alone. Whatever the equation names is added to the whole layer. Whether such a layer would form, or last at a process's temperature, isn't tested here. Each reactant and product is at its lowest found, in a cell of its own with the whole layer.", "the_layer_alone_in_rev-vdW-DF2": {"copies_by_their_bonds": {"Nb to 1 Si": 9, "Nb to 1 Nb and 2 Si": 4, "Nb to 2 Nb and 5 Si": 3, "Nb to 1 Nb and 3 Si": 3, "Nb to 3 Nb and 4 Si": 3, "Nb to 2 Nb and 3 Si": 2, "Nb to 1 Nb and 1 Si": 1, "Nb to 2 Nb and 4 Si": 1}, "contacts_of_bonding_length_between_copies": {"Nb–Nb": 82}, "it_rebuilds_the_face": "It moves atoms of the slab by up to about 1.8 Å."}, "search": "The learned potential PET-MAD began 18 scans and 40 guesses with the bonds half made, and refined the lowest. DFT tried 4 of its lowest paths, and a lower one may exist. Moves between sites are taken to be faster than the step.", "known_errors": ["Against 15 barriers of small molecules on Ru, Rh, Ir and NiAl, derived from measurements (three are those of functionals that match molecular beams, one of them RPBE), the mean absolute error was 0.41 eV (46% of the mean size) in rev-vdW-DF2, 0.50 (55%) in r²SCAN+rVV10, 0.35 (39%) in optB88-vdW and 0.16 (18%) in RPBE. On average rev-vdW-DF2 put the 7 from the gas 0.56 eV (77%) too low, the 5 splittings on the surface 0.29 eV (31%) too low and the 3 recombinations 0.28 eV (22%) too high. In rev-vdW-DF2, 29 differences between them of over 0.2 eV (0.87 on average) were 58% off, and 86% had the right sign. So rev-vdW-DF2 missed our pass mark (0.2 eV and 25%, with differences under 50% off and 85% right in sign). RPBE met it. Trends between faces are barely tested. No measured case had a halogen, a precursor or a large ligand, or was on Mo or a silicide.", "In all 26 whole reactions that were checked against tabulated enthalpies (of metal halides, carbonyls and RuO₄), all four methods put the way from the gaseous precursor to the film too far uphill, by a mean 1.6 to 1.9 eV a molecule (47% to 57% of the mean size). Their spread doesn't show this error, and how it's shared among the steps is unknown.", "That check is of clean faces. Among spectators only two values were checked, water's binding among O on Ru and CO's barrier to burning among O on Rh (with 0.44 of a layer, against the measured 0.5), and the mean absolute error was 0.18 eV (20% of the mean size) in rev-vdW-DF2, 0.33 (37%) in r²SCAN+rVV10, 0.18 (21%) in optB88-vdW and 0.27 (30%) in RPBE. These are too few for a pass.", "A lower arrangement may exist. A fragment that is no step's reactant has seldom had such a start.", "Of 161 random states and tops on covered faces, a search twice as long from another seed found one lower by over 0.1 eV for 29 (18%), by 1.12 eV at most, and only a higher one for 25. It found one for 1 of the 2 that had none.", "In 14 random cases with no spin in the narrower cells, VASP's r²SCAN+rVV10 gave the saddles' heights over their two ends within 0.008 eV of this program's on average (1.0% of their mean size), and 0.04 eV at worst."], "outcome": "On the lowest proposed path DFT couldn't converge this step's saddle, so the barrier is only an estimate, which may be too high or too low. The top is no stationary point: DFT relaxed it with its reacting coordinates held where PET-MAD's path was highest, and with springs on any other bond within the adsorbate that was about to part. ", "top_above_the_free_molecule_eV": {"clean": {"rev-vdW-DF2": -2.76, "r²SCAN+rVV10": -2.86, "optB88-vdW": -2.61, "RPBE": -0.96}}, "in_rev-vdW-DF2": {"apart": {"NbBr5*": "Nb to 4 Nb; Br to 2 Nb (×2); Br to 1 Nb (×2)"}, "at_the_top": {"bonds_to_the_slab_Å": {"Nb1–Nb(l)": [2.72, 2.91, 3.15, 3.19], "Br2–Nb(l)": [2.69, 3.0], "Br3–Nb(l)": [2.57], "Br5–Nb(l)": [2.67, 2.69], "Br6–Nb(l)": [2.73, 2.73, 2.73]}, "own_bonds_Å": {"Nb1–Br2": 2.59, "Nb1–Br3": 2.67, "Nb1–Br4": 2.54, "Nb1–Br5": 3.15, "Nb1–Br6": 3.2}, "bader_charge_e": -1.83, "bader_charges_e": {"Nb1": 1.02, "Br2": -0.57, "Br3": -0.55, "Br4": -0.55, "Br5": -0.58, "Br6": -0.59}, "work_function_eV": {"the_layer_alone": 4.13, "with_it": 4.76}, "wavenumbers_cm-1": "10i 31 36 44 55 62 71 81 98 112 121 130 144 159 170 186 204 256", "structure_Å": "Nb1 0.00 0.00 4.12; Br2 1.05 -2.32 4.59; Br3 2.13 1.45 4.84; Br4 -1.15 1.01 6.15; Br5 -2.69 -1.63 4.21; Br6 -1.91 2.25 2.89; Nb(l) 2.33 1.17 2.29; Nb(l) 1.90 -1.55 2.15; Nb(l) -0.13 0.71 1.50; Nb(l) -0.88 -2.10 2.31; Nb(l) -3.53 -2.30 1.75; Nb(l) -1.42 3.43 0.47; Nb(l) -3.40 1.80 0.65"}}, "notes": ["Where a top lies below the reactants or the products, the barrier is only the rise to the higher of those."], "doubts": ["Some of these results are doubtful; see the notes after them."], "notes_on_the_results": {"doubts": ["NbBr5* moves distant atoms of the slab or the layer by up to 0.89 Å, so its energy may include a change of the face itself.", "In rev-vdW-DF2 4 of 5 starts of NbBr5* didn't stay as they were. The lowest of those became NbBr2* + 3 Br*, 4.37 eV below the given state, which may be short-lived.", "On PET-MAD 107 of 112 starts of NbBr5* broke up, so it may split as it lands. Its state is only the lowest that stayed whole.", "The top moves distant atoms of the slab or the layer by up to 1.82 Å, so its energy may include a change of the face itself.", "The top is taken against the reactant's rearranged layer too.", "The layer itself may not last. In rev-vdW-DF2 a structure of it in which one of the slab's atoms left its site lay 1.15 eV lower, and was set aside."]}, "run_times": ["a search for a fragment's layers with the learned potential PET-MAD (117 atoms): 2,998 s on 16 vCPUs (AMD EPYC).", "anneals by molecular dynamics, and relaxations with a learned potential, and not DFT (113 atoms): 100 s on one shared H100.", "relaxations with a learned potential, and not DFT (113 atoms): 2 s on one shared H100.", "rev-vdW-DF2 relaxation of a slab in our DFT code, 5 runs (113 atoms): 235 to 386 s each on 16 vCPUs (AMD EPYC, Intel Xeon).", "rev-vdW-DF2 single point on a slab in our DFT code, with a search for lower electronic states, 6 runs (113 to 119 atoms): 59 to 1,297 s each on 16 vCPUs (AMD EPYC, Intel Xeon).", "a search for a fragment's poses with the learned potential PET-MAD (119 atoms): 2,170 s on 16 vCPUs (Intel Xeon).", "a search for a step's saddles with the learned potential PET-MAD, 2 runs (119 atoms): 2,136 to 2,807 s each on 16 vCPUs (AMD EPYC, Intel Xeon).", "rev-vdW-DF2 search for a saddle and its ends in our DFT code, with the learned potential PET-MAD choosing the steps (119 atoms): 2,703 s on 16 vCPUs (AMD EPYC).", "r²SCAN+rVV10 single point on a slab in our DFT code, with a search for lower electronic states, 3 runs (113 to 119 atoms): 200 to 300 s each on 16 vCPUs (AMD EPYC).", "optB88-vdW single point on a slab in our DFT code, with a search for lower electronic states, 3 runs (113 to 119 atoms): 57 to 193 s each on 16 vCPUs (AMD EPYC, Intel Xeon).", "RPBE single point on a slab in our DFT code, with a search for lower electronic states, 3 runs (113 to 119 atoms): 82 to 142 s each on 16 vCPUs (Intel Xeon).", "rev-vdW-DF2 force constants of an adsorbate by finite differences in our DFT code (119 atoms): 720 s on 16 vCPUs (AMD EPYC)."]}